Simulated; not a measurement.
{"formula": "K2NaI3", "space_group": "Immm", "property": "spin–orbit splittings at the band edges", "method": {"name": "r²SCAN with spin–orbit coupling", "program": "dft", "known_error": "In our tests on 11 semiconductors with no atom heavier than tellurium, r²SCAN's split-off energies were typically 5% under the measured ones (in Carrier and Wei, arXiv:cond-mat/0403409), while its gaps are usually too narrow, and its spin splittings have had only one test against measurement (Sakano et al., arXiv:1205.3005)."}, "notes": ["The bands, and so the gap, were made self-consistent with spin–orbit coupling, with no atom moved.", "The crystal has an inversion, which with time reversal keeps every level twofold, so no band's spins are split.", "The remaining notes are on the crystal's structure and ground state.", "The gap of a halide in r²SCAN+rVV10 is typically 25 to 35% too narrow, by our tests.", "With spin–orbit coupling a gap in r²SCAN+rVV10 is usually too narrow, so it needn't be nearer the real one than the gap without."], "structure": {"cell": {"a": 4.772, "b": 6.858, "c": 14.501}, "sites": [["K", "4i", 0, 0, 0.3295], ["Na", "2a", 0, 0, 0], ["I", "2d", 0.5, 0, 0.5], ["I", "4j", 0.5, 0, 0.1524]], "relaxed_in": "r²SCAN+rVV10", "starting_structure": "a calculated one from the Alexandria database"}, "values": {"r²SCAN_gap_without_the_coupling_eV": 4.47, "r²SCAN_gap_with_the_coupling_eV": 4.17, "valence_top_at": "Γ", "conduction_bottom_at": "Γ", "valence_spin_splitting_meV": 0, "valence_spin_splitting_coefficient_α_eV_Å": 0, "conduction_spin_splitting_meV": 0, "conduction_spin_splitting_coefficient_α_eV_Å": 0}, "ground_state": {"method": "r²SCAN+rVV10", "program": "dft", "energy_above_hull_meV_per_atom": 14, "magnetic_order": "none"}, "notes_on_the_results": {"notes": ["Without the coupling, the valence edge at Γ has three levels within 68 meV. With it, the second pair of levels there lies 38 meV lower than the first, and the third 596 meV lower. The closest fit to one threefold level has a split-off energy of 575 meV. That doesn't count as a value, since without the coupling another level lies 405 meV lower, and the coupling here may be strong enough to mingle the two.", "Without the coupling, the conduction edge isn't a threefold level that lies clear of the other bands, so it gets no split-off energy."]}, "run_times": {"this_property": ["r²SCAN single point, 2 runs (6 atoms): 7 s (48 k-points) and 11 s (160 k-points) on 4 vCPUs (Intel Xeon).", "r²SCAN single point with band energies, 2 runs (6 atoms, 48 k-points): 7 s (bands at 4 k-points) and 13 s (bands at 62 k-points) on 4 vCPUs (Intel Xeon).", "r²SCAN+SOC single point with band energies (6 atoms, 48 k-points, with a search for the band edges over many further k-points): 6 s on 16 vCPUs (AMD EPYC).", "Together these used 4.1 vCPU-minutes."]}}